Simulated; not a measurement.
{"formula": "CaRh4In6", "space_group": "I-42m", "property": "electric field gradients and quadrupole couplings", "method": {"name": "r²SCAN", "program": "dft", "known_error": "In our tests on 74 crystals, 83 quadrupole couplings of various elements lay typically 10% from the measured ones, and within 25% four times in five, though small ones can be far off."}, "notes": ["The gradients are for atoms at rest. Vzz is the tensor's principal value of largest size. A coupling is the size of eQVzz/h, for the isotope's tabulated quadrupole moment Q (Stone, IAEA, INDC(NDS)-0833, 2021). A site's number counts its element's sites in the structure's order.", "Spin–orbit coupling is left out, which can move the gradients at and beside In. In our tests it moved some heavy elements' by next to nothing, and Bi's in Bi₂Se₃ by over half."], "caution": "Some of these results are doubtful; see the notes after them.", "values": {"sites": {"Ca": {"Vzz_1e21_V_per_m2": 2.92, "asymmetry": 0.0, "isotope": "43Ca", "quadrupole_coupling_size_MHz": 2.88, "highest_NQR_line_MHz": 0.618}, "Rh": {"Vzz_1e21_V_per_m2": 6.61, "asymmetry": 0.01}, "In1": {"Vzz_1e21_V_per_m2": -20.7, "asymmetry": 0.72, "Vzz_axis": "at right angles to c", "isotope": "115In", "quadrupole_coupling_size_MHz": 386, "highest_NQR_line_MHz": 61.5}, "In2": {"Vzz_1e21_V_per_m2": -23.9, "asymmetry": 0.25, "Vzz_axis": "towards a neighbouring Rh", "isotope": "115In", "quadrupole_coupling_size_MHz": 445, "highest_NQR_line_MHz": 73.8}}}, "structure": {"cell": {"a": 6.902, "c": 9.923}, "sites": [["Ca", "2a", 0, 0, 0], ["Rh", "8i", 0.1714, 0.1714, 0.4244], ["In", "4c", 0, 0.5, 0], ["In", "8i", 0.1791, 0.1791, 0.7073]], "relaxed_in": "r²SCAN", "starting_structure": "a calculated one from the Alexandria database"}, "ground_state": {"method": "r²SCAN", "program": "dft", "energy_above_hull_meV_per_atom": 95, "magnetic_order": "none"}, "notes_on_the_results": {"notes": ["By Löwdin's projections, In1's p orbital along the axis of Vzz holds 0.76 electrons, and the two across it 0.60 each on average; In2's p orbital along the axis of Vzz holds 0.77 electrons, and the two across it 0.55 each on average. These counts move charge from anions to cations, so they compare only between sites with like neighbours, and to about 0.03 electron. In our tests such counts followed large changes of a gradient, but not always those of about 10%.", "At Ca and Rh, a coarser mesh of k-points may change the gradient by up to a quarter, or by 0.04 × 10²¹ V/m² where it is small."]}, "run_times": {"this_property": ["r²SCAN single point with electric field gradients (11 atoms, 9×9×9 k-mesh): 18 s on 16 vCPUs (AMD EPYC).", "r²SCAN single point with electric field gradients (11 atoms, 7×7×7 k-mesh): 35 s on 4 vCPUs (AMD EPYC).", "r²SCAN single point (11 atoms, 7×7×7 k-mesh): 51 s on 4 vCPUs (AMD EPYC).", "Together these used 11 vCPU-minutes."]}}